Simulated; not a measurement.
{"formula": "Eu(SO4)F", "space_group": "Pnma", "property": "Mössbauer parameters", "of": {"nucleus": "151Eu"}, "method": {"name": "r²SCAN", "program": "dft", "known_error": "In our tests its isomer shifts missed 26 measured ones by 1.3 mm/s on average, of a range of 14."}, "notes": ["The parameters are for atoms at rest. Velocities are for the γ ray of 21.54 keV. The coupling is eQVzz, for the ground level's tabulated quadrupole moment Q of +903 mb (Stone, IAEA, INDC(NDS)-0833, 2021).", "The isomer shift is against EuF₃, from the density at the nucleus by a straight line that is fitted to the measured shifts of 26 sites. It spreads the shifts of Eu(II) about half as widely again as they are measured. For Eu(III) it has held only in oxides and a fluoride. Beside Cl and Br, r²SCAN left that ion partly divalent, and its shift 4 mm/s too low. We haven't compared this nucleus's calculated couplings with measured ones.", "Spin–orbit coupling is left out, which can move the gradients at and beside Eu. In our tests it moved some heavy elements' by next to nothing, and Bi's in Bi₂Se₃ by over half.", "The gradients are those of the magnetic state, whose order, uneven filling of the orbitals or slight distortion can give a site a gradient or an asymmetry that the structure's symmetry forbids.", "The line was fitted to shifts from −13.6 to +0.8 mm/s, so one outside that range may be further off.", "The remaining notes are on the crystal's structure and ground state.", "r²SCAN puts Eu's filled 4f levels too high, which narrows the gap of a compound of divalent Eu or closes it, and its volume can be 5% too small. It also binds trivalent Eu too weakly, by about 0.6 eV for each Eu atom beyond its usual error, in our test against measurement.", "Beside the open 4f shell of trivalent Ce, Eu or Yb, the gap in r²SCAN usually opens at the 4f levels, and was 4 to 8 times too narrow in our tests on five oxides.", "r²SCAN can choose the wrong magnetic order, or give one to a crystal that really has none."], "caution": "The crystal's structure or ground state is in some doubt; see the notes after the results.", "structure": {"cell": {"a": 8.513, "b": 7.083, "c": 6.46}, "sites": [["Eu", "4c", 0.0537, 0.25, 0.1546], ["S", "4c", 0.4053, 0.25, 0.8104], ["O", "4c", 0.0149, 0.25, 0.5154], ["O", "4c", 0.2424, 0.25, 0.8775], ["O", "8d", 0.0628, 0.5844, 0.173], ["F", "4c", 0.2933, 0.25, 0.298]], "relaxed_in": "r²SCAN", "starting_structure": "a guess, made by putting other elements into another crystal's structure, and relaxing or resizing it with learned potentials"}, "values": {"sites": {"Eu": {"isomer_shift_mm_per_s": 1.3, "quadrupole_coupling_mm_per_s": null}}}, "ground_state": {"method": "r²SCAN", "program": "dft", "energy_above_hull_meV_per_atom": 0, "magnetic_order": "ferromagnetic", "kind_of_order_is_decided_in_this_method": false}, "notes_on_the_results": {"notes": ["At Eu the calculation gives a quadrupole coupling eQVzz of −11.47 mm/s, from Vzz = −9.12 towards a neighbouring F and η = 0.17, with Vzz in 10²¹ V/m².", "No quadrupole coupling is given as a value, since the f shell isn't half full, and this calculation can't be relied on for which of its orbitals are filled.", "No hyperfine field is given, since in our tests at Eu and Gd its contact part was 3 to 8 times the whole measured field.", "The remaining notes are on the crystal's structure and ground state.", "Its Eu has a moment of about 6 μB, which marks it as trivalent, or nearly so. The real trivalent ion has no moment in its ground state, since its orbital moment, which is left out here, cancels its spin. r²SCAN also puts its one empty majority-spin 4f level at or just above the Fermi level, which closes any real gap or makes it far too narrow.", "The magnetic order is undecided, since the lowest states are too close to rank with confidence.", "The gap depends on the order: in r²SCAN and on the same k-points, another state, with opposed spins and no net moment, has a gap that is 0.06 eV wider.", "A distortion to a lower symmetry strains the crystal by up to 0.7% and shifts atoms by up to 0.08 Å, which is averaged out in the structure that is given."]}, "run_times": {"this_property": ["r²SCAN single point with electric field gradients (56 atoms, 48 k-points, spin-polarised): 9.9 min on 16 vCPUs (Intel Xeon)."]}}